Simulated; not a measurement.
{"formula": "Cs5TaO4Cl2", "space_group": "Amm2", "property": "band gap", "method": {"name": "HSE06, without phonons or spin–orbit coupling, but for the values that name the coupling", "program": "dft"}, "notes": ["The change that spin–orbit coupling makes to the gap is from HSE06 made self-consistent with it.", "Coordinates of k are in the reciprocal axes of the conventional cell."], "structure": {"cell": {"a": 9.183, "b": 10.878, "c": 7.029}, "sites": [["Cs", "2a", 0, 0, 0], ["Cs", "8f", 0.2939, 0.1781, 0.3676], ["Ta", "2b", 0.5, 0, 0.8746], ["O", "4c", 0.3363, 0, 0.0303], ["O", "4e", 0.5, 0.1393, 0.7195], ["Cl", "4d", 0, 0.1926, 0.6376]], "relaxed_in": "r²SCAN+rVV10", "starting_structure": "a calculated one from the Alexandria database"}, "values": {"band_gap_eV": 5.34, "gap_type": "direct", "valence_top_at": "Γ", "conduction_bottom_at": "Γ", "least_direct_gap_eV": 5.34, "band_gap_with_spin_orbit_eV": 5.33, "least_direct_gap_with_spin_orbit_eV": 5.33}, "ground_state": {"method": "r²SCAN+rVV10", "program": "dft", "energy_above_hull_meV_per_atom": 62, "band_gap_eV": 4.38, "band_gap_with_spin_orbit_eV": 4.38, "magnetic_order": "none"}, "notes_on_the_results": {"notes": ["The valence bands are as high at the zone-boundary point k = (0, 0.5, 0.5), to within 0.01 eV."], "on_the_method": {"known_error": "In our tests on 35 oxides of early transition metals to which it gave over 4 eV, HSE06's gap was always wider than the measured one, mostly an edge of absorption, by 1.0 eV on average."}}, "run_times": {"this_property": ["HSE06 single point with band energies (12 atoms, 18 k-points, bands at 5 k-points): 20 s on 16 vCPUs (Intel Xeon).", "HSE06 single point (12 atoms, 16 k-points): 7 s on 16 vCPUs (Intel Xeon).", "HSE06+SOC single point (12 atoms, 16 k-points): 82 s on 16 vCPUs (Intel Xeon).", "Together these used 29 vCPU-minutes."]}}